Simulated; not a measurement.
{"formula": "BaIn2PaCl8", "space_group": "Pmmm", "property": "orbital make-up of the electronic states", "method": {"name": "r²SCAN+rVV10, with Löwdin's projections of the states", "program": "our DFT code", "known_error": "In our tests on 61 crystals, our DFT code and VASP agreed within 0.05 eV on a centre and 1 point on a share nine times in ten, but another choice of orbitals often changes a share by 10 to 60% of itself, and typically moves a centre by 0.1 eV, or by 0.3 for an early metal's d and 0.7 for a metal's p."}, "notes": ["Our DFT code projects the states on free atoms' orbitals, made orthogonal by Löwdin's method, and our own script averages over energy, so counts and shares are approximate.", "The remaining notes are on the crystal's structure and ground state.", "Few compounds of Pa have been made, so a missing competing phase is likelier than usual.", "A partly filled 5f shell has several states in r²SCAN, and a calculation can end in one that is up to 0.1 eV per atom above the lowest, with another gap and another ranking of the magnetic orders.", "r²SCAN puts the filled 5f levels of protactinium too high and the empty ones too low, so the real gap may be much wider than r²SCAN's, as it was by 1.5 to 2 eV in our tests of three dioxides.", "With spin–orbit coupling a gap in r²SCAN+rVV10 is usually too narrow, so it needn't be nearer the real one than the gap without.", "r²SCAN+rVV10 can choose the wrong magnetic order, or give one to a crystal that really has none."], "caution": "The crystal's structure or ground state is in some doubt; see the notes after the results.", "values": {"filled_shells": null, "shares_of_the_band_edges_percent": null}, "structure": {"cell": {"a": 4.923, "b": 7.475, "c": 9.802}, "sites": [["Ba", "1a", 0, 0, 0], ["In", "2t", 0.5, 0.5, 0.2458], ["Pa", "1c", 0, 0, 0.5], ["Cl", "2o", 0.5, 0.2518, 0], ["Cl", "2p", 0.5, 0.204, 0.5], ["Cl", "4u", 0, 0.2235, 0.2799]], "relaxed_in": "r²SCAN+rVV10", "starting_structure": "a calculated one from the Alexandria database"}, "ground_state": {"method": "r²SCAN+rVV10", "program": "our DFT code", "energy_above_hull_meV_per_atom": 49, "magnetic_order": "antiferromagnetic"}, "notes_on_the_results": {"notes": ["A run for this analysis departs from the ground state's: the gap between the same k-points is 0.61 eV in place of 0.92. So one of the two isn't converged, or they are in different states. For that reason its figures, which follow, don't count as the crystal's values. Filled states per atom, of the shells that this analysis covers, with their centre, and in brackets their mean energies around the 10% and the 90% mark: Ba 5p, 6.0 electrons at −12.87 eV (−13.26 to −12.68); In 5s, 1.9 electrons at −2.73 eV (−5.63 to −1.01); In 5p, 0.8 electrons at −6.45 eV (−15.98 to −3.04); Pa 6d, 2.1 electrons at −7.06 eV (−16.18 to −3.59); Pa 5f, 1.8 electrons at −1.50 eV (−4.42 to 0.00); Cl 3p, 5.4 electrons at −3.85 eV (−5.30 to −2.66). Energies are from the valence-band top, and states are counted down to −12 eV, or −17 for Ba 5p, In 5s, In 5p, Pa 6d and Cl 3p. A shell may have gaps between its marks, and a little weight in a distant band can pull either one far out. The d shell of Pa is wide enough to take in part of its neighbours' states, so its count can be too high. The highest energy at which Ba 5p holds most of the states is −12.61 eV, and the next band begins 6.60 eV above that. In reality the 5f states of Pa are much changed by spin–orbit coupling and by correlation, which are left out, so their figures are only a rough guide.", "A run for this analysis departs from the ground state's: the gap between the same k-points is 0.61 eV in place of 0.92. So one of the two isn't converged, or they are in different states. For that reason its figures, which follow, don't count as the crystal's values. States within 0.3 eV of the valence-band top: 91% Pa 5f, 6% Cl 3p, 1% In 5s and 1% In 5p. The highest filled state itself is 92% Pa 5f, 6% Cl 3p and 1% In 5s. States within 0.3 eV of the conduction-band bottom: 93% Pa 5f, 4% Cl 3p and 1% In 5p. The lowest empty state itself is 95% Pa 5f, 2% Cl 3p and 1% Pa 6d. The analysis covers only Ba 5d, In 5s, In 5p, Pa 6d, Pa 5f and Cl 3p, so any other shell, such as the s of Ba and Pa, counts among the other orbitals, however large its part. In reality the 5f states of Pa are much changed by spin–orbit coupling and by correlation, which are left out, so their figures are only a rough guide.", "The remaining notes are on the crystal's structure and ground state.", "The crystal's relaxation began in space group P2/m with 12 atoms in the primitive cell, and ended within 0.03 Å of the higher symmetry of space group Pmmm.", "The crystal's strongest bonds, judged by their lengths, formed layers before its relaxation, and now form a three-dimensional network.", "The ground state's moments on protactinium are the spins alone, without the orbital moments that spin–orbit coupling brings. The real moments on protactinium, and their order, may be quite different, or they may vanish."]}, "run_times": {"this_property": ["Our DFT code, r²SCAN+rVV10 single point with density of states, 4 runs (24 atoms, 392-point k-mesh for the density of states, spin-polarised): from 9.8 min (150 k-points) to 19 min (4×4×4 k-mesh) on 16 vCPUs (Intel Xeon), summing to 62 min.", "Of these, the runs added for the analysis of the shells (methods run: r²SCAN+rVV10) used 8.9 vCPU-hours.", "Of these, the runs added for the analysis of the band edges (methods run: r²SCAN+rVV10) used 7.6 vCPU-hours.", "A calculation may also rest on runs that weren't added for it."]}}